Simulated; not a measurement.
{"formula": "LaY0.125In0.875O3", "space_group": "Pnma", "property": "random alloy", "of": {"alloy": "LaY1-xInxO3", "x": 0.875}, "method": {"name": "r²SCAN on a special quasirandom cell of 120 atoms, at 0 K and without the entropy of mixing; the gap is HSE06's without spin–orbit coupling, self-consistent on one k-point, plus what a dense mesh adds in the end members, and with degenerate band edges averaged", "program": "The DFT code, and icet 4.0 for the arrangement", "known_error": "In our tests on crystals other than halides to which it gave 4 to 6 eV, HSE06 missed 14 measured band gaps by 0.4 eV on average, nearly always too narrow, and 28 edges of absorption by as much, either way."}, "notes": ["In our tests two codes' mixing energies differed by up to 1.3 meV per atom, which here would be 0.06 eV in the interaction parameter.", "The cell holds only 3 Y atoms, so it is a rough stand-in for a random alloy, above all for the bowing.", "The distances are means over each shared site's 6 nearest atoms."], "values": {"band_gap_eV": 4.58, "band_gap_with_spin_orbit_eV": 4.58, "gap_type": "direct", "valence_top_at": "Γ", "conduction_bottom_at": "Γ", "bowing_at_this_x_eV": -0.02, "end_members_gaps_in_this_structure_eV": {"LaYO3": 6.33, "LaInO3": 4.31}, "mixing_energy_meV_per_atom": 2.1, "interaction_parameter_eV_per_shared_site": 0.097, "formation_energy_eV_per_atom": -2.916, "density_g_per_cm3": 6.97, "volume_Å3_per_atom": 14.23, "volume_above_vegards_law_percent": 0.0, "mean_nearest_neighbour_distances_Å": {"Y–O": 2.23, "In–O": 2.18}}, "structure": {"cell": {"a": 5.968, "b": 8.286, "c": 5.754}, "sites": [["La", "4c", 0.0529, 0.25, 0.4845], [{"Y": 0.125, "In": 0.875}, "4a", 0, 0, 0], ["O", "4c", 0.4535, 0.25, 0.6151], ["O", "8d", 0.1979, 0.5609, 0.6957]], "relaxed_in": "r²SCAN", "starting_structure": "one between the relaxed LaYO3 and LaInO3, both begun in the structure of LaYO3, which is a calculated one from the Materials Project"}, "ground_state": {"method": "r²SCAN", "program": "dft", "energy_above_hull_meV_per_atom": 4}, "notes_on_the_results": {"notes": ["The bowing is of the gap at Γ, which is 6.44 eV in LaYO3 and 4.31 in LaInO3.", "The structure is the supercell's average, in LaYO3's symmetry, and the atoms lie up to 0.12 Å from its sites. A learned potential took the relaxation's first steps, and DFT finished it.", "The formation energy is relative to double hcp La, tetragonal In, hcp Y (ferromagnetic in r²SCAN, unlike the real metal; the moments lower that metal by about 40 meV per Y atom) and O₂ molecules."]}, "run_times": {"this_property": ["r²SCAN single point, 2 runs (20 atoms): 12 s (36 k-points, spin-polarised) and 16 s (144 k-points) on 4 vCPUs (Intel Xeon 6975P-C).", "r²SCAN relaxation (20 atoms, 36 k-points, 6 steps): 36 s on 4 vCPUs (Intel Xeon Platinum 8259CL).", "r²SCAN single point with band energies, 3 runs (20 atoms, 36 k-points): from 12 s (bands at 15 k-points) to 22 s (bands at 36 k-points) on 4 vCPUs, summing to 54 s.", "The learned potential PET-MAD, first guess at the structure, which DFT may not use (20 atoms): 12 s on 4 vCPUs (AMD EPYC).", "r²SCAN single point, 5 runs (20 atoms): from 19 s (48 k-points) to 35 s (150 k-points) on 4 vCPUs (Intel Xeon), summing to 2.1 min.", "r²SCAN relaxation, 3 runs (20 atoms): from 15 s (24 k-points, 2 steps) to 25 s (24 k-points, 6 steps) on 4 vCPUs (Intel Xeon), summing to 63 s.", "r²SCAN relaxation (120 atoms, 2×2×2 k-mesh, 5 steps): 3.1 min on 16 vCPUs (Intel Xeon).", "r²SCAN single point with band energies, 2 runs: 12 s (20 atoms, 36 k-points, bands at 72 k-points) and 37 s (120 atoms, 1 k-point, bands at 6 k-points) on 16 vCPUs.", "r²SCAN single point with band energies, 3 runs (20 atoms): from 9 s (6 k-points, bands at 5 k-points) to 15 s (36 k-points, bands at 4 k-points) on 4 vCPUs (Intel Xeon), summing to 34 s.", "The learned potential PET-MAD, relaxations of the shaken end members, with the choice of their supercell (120 atoms): 64 s on 4 vCPUs (AMD EPYC).", "HSE06 single point with band energies, 4 runs (20 atoms, bands at 5 k-points): from 28 s (24 k-points) to 63 s (6 k-points) on 16 vCPUs (Intel Xeon), summing to 2.6 min.", "icet and the learned potential PET-MAD, search for a special quasirandom structure, and its relaxation to start DFT from (120 atoms): 66 s on 4 vCPUs (AMD EPYC).", "r²SCAN+SOC single point with band energies, 2 runs (20 atoms, 6 k-points, bands at 5 k-points): 13 to 15 s each on 16 vCPUs (Intel Xeon).", "HSE06 single point with unfolded bands (120 atoms, 1 k-point, bands at 3 k-points): 1.7 h on 16 vCPUs (Intel Xeon).", "Together these used 30 vCPU-hours.", "Its runs, timed or not, include those on its pure end members."]}}